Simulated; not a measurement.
{"material": "amorphous Nb₀.₆Ga₀.₄O₂.₁ on GaN", "family": "amorphous insulators on GaN and silicon carbide", "design": {"channel": "GaN", "host": "Nb", "guest": "Ga", "share": 0.4, "nitrogen": 0}, "what": "one periodic stack of amorphous Nb₀.₆Ga₀.₄O₂.₁ and GaN(0001), with two interfaces", "formula": "Ga134Nb22H18N120O85", "method": "Quenched from the melt with the learned potential PET-MAD, and partly relaxed in r²SCAN with the channel's inner planes held. The barriers use this stack's line-up, HSE06 edges for the channel, and dielectric-dependent PBE0 edges for the vibrating glass. The channel is two mirrored halves, whose backs are capped with hydrogen and face each other across a gap.", "check_against_measurements": {"summary": "Barriers for holes were compared with 18 photoemission values from three groups, mostly of simple oxides on GaN. A change of insulator within one group's values was 0.63 eV off, against 1.03 eV for predicting no change, but among the metal oxides alone it was hardly better than predicting no change. Barriers for electrons failed the same check (1.6 eV off, no better than no change), and oxynitrides, the interface's own dipole and the other properties are unchecked.", "properties": {"barrier for holes": {"bar": "missed, with an error in a change of 0.63 eV, where 0.5 was allowed and predicting no change gives 1.03", "least_change_taken_as_resolved": "0.65 eV"}}, "failed": {"barrier for electrons": "an error in a change of 1.63 eV, against a bar of 0.50 and 1.60 for predicting no change"}}, "known_limit": "Against 12 measured cases on GaN and SiC, ten of this method's conduction edges were within about 0.8 eV, as often high as low. MgO's was about 3 eV too low, and that of an oxide of Al and Ti 1.5 eV too high. So a change in the barrier for electrons between insulators was no better than predicting none.", "caveats": ["By our own rule, a cell is partly crystallised if its cations' strongest Bragg peak is over half a perfect crystal's. Glassy ones have 0.15 to 0.4 of it, and some lie between.", "The hybrid's gaps of these glasses can miss those of real films by about 2 eV either way. Silica's is 9.9 eV against a measured 8.9 (Afanas'ev and Stesmans, 2000), and MgO's barriers on GaN are 2.3 eV for holes and 0.1 for electrons, against a measured 1.2 and 2.8 (Supardan and colleagues, 2019)."], "quench_ps": 14.1, "partly_crystallised": false, "strongest_bragg_peak_of_the_cations": 0.278, "barriers_ev": {"electrons": 0.936, "holes": 1.462}, "r2scan_gap_at_one_k_point_ev": 2.39, "largest_force_left_ev_angstrom": 0.093, "structure_from_learned_potential": {"lattice_angstrom": [[9.567, 5.524, 0.0], [-9.567, 5.524, 0.0], [0.0, 0.0, 48.831]], "sites_fractional": [["Ga", 0.0016, 0.5077, 0.5745], ["Ga", 0.1678, 0.8373, 0.573], ["Ga", 0.9984, 0.0021, 0.5722], ["Ga", 0.1667, 0.338, 0.5752], ["Ga", 0.3347, 0.6677, 0.5749], ["Ga", 0.329, 0.1659, 0.5727], ["Ga", 0.4955, 0.4952, 0.5756], ["Ga", 0.6648, 0.8316, 0.5742], ["Ga", 0.494, 0.9996, 0.5778], ["Ga", 0.6618, 0.3304, 0.5734], ["Ga", 0.8331, 0.6693, 0.5745], ["Ga", 0.8305, 0.1705, 0.5748], ["N", 0.1708, 0.6708, 0.561], ["N", 0.3335, 0.0025, 0.5606], ["N", 0.1632, 0.17, 0.561], ["N", 0.3328, 0.5004, 0.5612], ["N", 0.5004, 0.8357, 0.5626], ["N", 0.4962, 0.3323, 0.5605], ["N", 0.663, 0.663, 0.562], ["N", 0.8303, 0.0024, 0.5616], ["N", 0.6618, 0.1633, 0.5618], ["N", 0.8301, 0.5001, 0.5619], ["N", 0.9985, 0.8355, 0.5604], ["N", 0.9994, 0.338, 0.5625], ["Ga", 0.1678, 0.6672, 0.5213], ["Ga", 0.3344, 0.0004, 0.5213], ["Ga", 0.1667, 0.1677, 0.5211], ["Ga", 0.3336, 0.5, 0.5216], ["Ga", 0.4998, 0.8341, 0.5222], ["Ga", 0.4996, 0.3337, 0.5211], ["Ga", 0.6658, 0.6655, 0.5218], ["Ga", 0.8325, 0.0004, 0.5214], ["Ga", 0.6652, 0.1652, 0.5219], ["Ga", 0.8329, 0.5, 0.5216], ["Ga", 1.0, 0.8334, 0.5209], ["Ga", 0.0003, 0.3341, 0.522], ["N", 0.0, 0.5, 0.5083], ["N", 0.1667, 0.8333, 0.5083], ["N", 0.0, 0.0, 0.5083], ["N", 0.1667, 0.3333, 0.5083], ["N", 0.3333, 0.6667, 0.5083], ["N", 0.3333, 0.1667, 0.5083], ["N", 0.5, 0.5, 0.5083], ["N", 0.6667, 0.8333, 0.5083], ["N", 0.5, 0.0, 0.5083], ["N", 0.6667, 0.3333, 0.5083], ["N", 0.8333, 0.6667, 0.5083], ["N", 0.8333, 0.1667, 0.5083], ["Ga", 0.0, 0.5, 0.4682], ["Ga", 0.1667, 0.8333, 0.4682], ["Ga", 0.0, 0.0, 0.4682], ["Ga", 0.1667, 0.3333, 0.4682], ["Ga", 0.3333, 0.6667, 0.4682], ["Ga", 0.3333, 0.1667, 0.4682], ["Ga", 0.5, 0.5, 0.4682], ["Ga", 0.6667, 0.8333, 0.4682], ["Ga", 0.5, 0.0, 0.4682], ["Ga", 0.6667, 0.3333, 0.4682], ["Ga", 0.8333, 0.6667, 0.4682], ["Ga", 0.8333, 0.1667, 0.4682], ["N", 0.1667, 0.6667, 0.4551], ["N", 0.3333, 1.0, 0.4551], ["N", 0.1667, 0.1667, 0.4551], ["N", 0.3333, 0.5, 0.4551], ["N", 0.5, 0.8333, 0.4551], ["N", 0.5, 0.3333, 0.4551], ["N", 0.6667, 0.6667, 0.4551], ["N", 0.8333, 1.0, 0.4551], ["N", 0.6667, 0.1667, 0.4551], ["N", 0.8333, 0.5, 0.4551], ["N", 0.0, 0.8333, 0.4551], ["N", 1.0, 0.3333, 0.4551], ["Ga", 0.1667, 0.6667, 0.415], ["Ga", 0.3333, 1.0, 0.415], ["Ga", 0.1667, 0.1667, 0.415], ["Ga", 0.3333, 0.5, 0.415], ["Ga", 0.5, 0.8333, 0.415], ["Ga", 0.5, 0.3333, 0.415], ["Ga", 0.6667, 0.6667, 0.415], ["Ga", 0.8333, 1.0, 0.415], ["Ga", 0.6667, 0.1667, 0.415], ["Ga", 0.8333, 0.5, 0.415], ["Ga", 0.0, 0.8333, 0.415], ["Ga", 1.0, 0.3333, 0.415], ["N", 0.0, 0.5, 0.4019], ["N", 0.1667, 0.8333, 0.4019], ["N", 0.0, 0.0, 0.4019], ["N", 0.1667, 0.3333, 0.4019], ["N", 0.3333, 0.6667, 0.4019], ["N", 0.3333, 0.1667, 0.4019], ["N", 0.5, 0.5, 0.4019], ["N", 0.6667, 0.8333, 0.4019], ["N", 0.5, 0.0, 0.4019], ["N", 0.6667, 0.3333, 0.4019], ["N", 0.8333, 0.6667, 0.4019], ["N", 0.8333, 0.1667, 0.4019], ["Ga", 0.0, 0.5, 0.3618], ["Ga", 0.1667, 0.8333, 0.3618], ["Ga", 0.0, 0.0, 0.3618], ["Ga", 0.1667, 0.3333, 0.3618], ["Ga", 0.3333, 0.6667, 0.3618], ["Ga", 0.3333, 0.1667, 0.3618], ["Ga", 0.5, 0.5, 0.3618], ["Ga", 0.6667, 0.8333, 0.3618], ["Ga", 0.5, 0.0, 0.3618], ["Ga", 0.6667, 0.3333, 0.3618], ["Ga", 0.8333, 0.6667, 0.3618], ["Ga", 0.8333, 0.1667, 0.3618], ["N", 0.1667, 0.6667, 0.3487], ["N", 0.3333, 1.0, 0.3487], ["N", 0.1667, 0.1667, 0.3487], ["N", 0.3333, 0.5, 0.3487], ["N", 0.5, 0.8333, 0.3487], ["N", 0.5, 0.3333, 0.3487], ["N", 0.6667, 0.6667, 0.3487], ["N", 0.8333, 1.0, 0.3487], ["N", 0.6667, 0.1667, 0.3487], ["N", 0.8333, 0.5, 0.3487], ["N", 0.0, 0.8333, 0.3487], ["N", 1.0, 0.3333, 0.3487], ["H", 0.3333, 1.0, 0.3278], ["H", 0.1667, 0.1667, 0.3278], ["H", 0.3333, 0.5, 0.3278], ["H", 0.5, 0.8333, 0.3278], ["H", 0.6667, 0.6667, 0.3278], ["H", 0.6667, 0.1667, 0.3278], ["H", 0.8333, 0.5, 0.3278], ["H", 0.0, 0.8333, 0.3278], ["H", 1.0, 0.3333, 0.3278], ["Ga", 0.0013, 0.5017, 0.9988], ["Ga", 0.1665, 0.8321, 0.9992], ["Ga", 0.0025, 0.0024, 0.0008], ["Ga", 0.1694, 0.3379, 0.001], ["Ga", 0.3308, 0.6688, 0.0027], ["Ga", 0.3376, 0.1692, 0.0001], ["Ga", 0.5024, 0.506, 0.0006], ["Ga", 0.6686, 0.8414, 0.0004], ["Ga", 0.507, 0.0063, 0.9977], ["Ga", 0.6669, 0.335, 0.9999], ["Ga", 0.8356, 0.6722, 0.0001], ["Ga", 0.8395, 0.1707, 0.0028], ["N", 0.1639, 0.6668, 0.014], ["N", 0.3372, 0.0014, 0.0117], ["N", 0.1705, 0.17, 0.0129], ["N", 0.3365, 0.5024, 0.0141], ["N", 0.5, 0.8382, 0.0127], ["N", 0.5014, 0.3384, 0.0128], ["N", 0.6681, 0.6717, 0.0127], ["N", 0.8368, 0.0005, 0.0144], ["N", 0.6698, 0.1703, 0.0136], ["N", 0.8331, 0.504, 0.0123], ["N", 0.0013, 0.8357, 0.0136], ["N", 0.0055, 0.3376, 0.0141], ["Ga", 0.1653, 0.6665, 0.0533], ["Ga", 0.334, 0.9995, 0.0523], ["Ga", 0.1673, 0.167, 0.0531], ["Ga", 0.3338, 0.4998, 0.0537], ["Ga", 0.5004, 0.8349, 0.053], ["Ga", 0.5004, 0.3341, 0.053], ["Ga", 0.6672, 0.6674, 0.053], ["Ga", 0.834, 0.9996, 0.0537], ["Ga", 0.6664, 0.1668, 0.0532], ["Ga", 0.8337, 0.5005, 0.0526], ["Ga", 0.0003, 0.8334, 0.0531], ["Ga", 0.0012, 0.3346, 0.0535], ["N", 0.0, 0.5, 0.0663], ["N", 0.1667, 0.8333, 0.0663], ["N", 0.0, 0.0, 0.0663], ["N", 0.1667, 0.3333, 0.0663], ["N", 0.3333, 0.6667, 0.0663], ["N", 0.3333, 0.1667, 0.0663], ["N", 0.5, 0.5, 0.0663], ["N", 0.6667, 0.8333, 0.0663], ["N", 0.5, 0.0, 0.0663], ["N", 0.6667, 0.3333, 0.0663], ["N", 0.8333, 0.6667, 0.0663], ["N", 0.8333, 0.1667, 0.0663], ["Ga", 0.0, 0.5, 0.1064], ["Ga", 0.1667, 0.8333, 0.1064], ["Ga", 0.0, 0.0, 0.1064], ["Ga", 0.1667, 0.3333, 0.1064], ["Ga", 0.3333, 0.6667, 0.1064], ["Ga", 0.3333, 0.1667, 0.1064], ["Ga", 0.5, 0.5, 0.1064], ["Ga", 0.6667, 0.8333, 0.1064], ["Ga", 0.5, 0.0, 0.1064], ["Ga", 0.6667, 0.3333, 0.1064], ["Ga", 0.8333, 0.6667, 0.1064], ["Ga", 0.8333, 0.1667, 0.1064], ["N", 0.1667, 0.6667, 0.1195], ["N", 0.3333, 1.0, 0.1195], ["N", 0.1667, 0.1667, 0.1195], ["N", 0.3333, 0.5, 0.1195], ["N", 0.5, 0.8333, 0.1195], ["N", 0.5, 0.3333, 0.1195], ["N", 0.6667, 0.6667, 0.1195], ["N", 0.8333, 1.0, 0.1195], ["N", 0.6667, 0.1667, 0.1195], ["N", 0.8333, 0.5, 0.1195], ["N", 0.0, 0.8333, 0.1195], ["N", 1.0, 0.3333, 0.1195], ["Ga", 0.1667, 0.6667, 0.1596], ["Ga", 0.3333, 1.0, 0.1596], ["Ga", 0.1667, 0.1667, 0.1596], ["Ga", 0.3333, 0.5, 0.1596], ["Ga", 0.5, 0.8333, 0.1596], ["Ga", 0.5, 0.3333, 0.1596], ["Ga", 0.6667, 0.6667, 0.1596], ["Ga", 0.8333, 1.0, 0.1596], ["Ga", 0.6667, 0.1667, 0.1596], ["Ga", 0.8333, 0.5, 0.1596], ["Ga", 0.0, 0.8333, 0.1596], ["Ga", 1.0, 0.3333, 0.1596], ["N", 0.0, 0.5, 0.1727], ["N", 0.1667, 0.8333, 0.1727], ["N", 0.0, 0.0, 0.1727], ["N", 0.1667, 0.3333, 0.1727], ["N", 0.3333, 0.6667, 0.1727], ["N", 0.3333, 0.1667, 0.1727], ["N", 0.5, 0.5, 0.1727], ["N", 0.6667, 0.8333, 0.1727], ["N", 0.5, 0.0, 0.1727], ["N", 0.6667, 0.3333, 0.1727], ["N", 0.8333, 0.6667, 0.1727], ["N", 0.8333, 0.1667, 0.1727], ["Ga", 0.0, 0.5, 0.2127], ["Ga", 0.1667, 0.8333, 0.2127], ["Ga", 0.0, 0.0, 0.2127], ["Ga", 0.1667, 0.3333, 0.2127], ["Ga", 0.3333, 0.6667, 0.2127], ["Ga", 0.3333, 0.1667, 0.2127], ["Ga", 0.5, 0.5, 0.2127], ["Ga", 0.6667, 0.8333, 0.2127], ["Ga", 0.5, 0.0, 0.2127], ["Ga", 0.6667, 0.3333, 0.2127], ["Ga", 0.8333, 0.6667, 0.2127], ["Ga", 0.8333, 0.1667, 0.2127], ["N", 0.1667, 0.6667, 0.2259], ["N", 0.3333, 1.0, 0.2259], ["N", 0.1667, 0.1667, 0.2259], ["N", 0.3333, 0.5, 0.2259], ["N", 0.5, 0.8333, 0.2259], ["N", 0.5, 0.3333, 0.2259], ["N", 0.6667, 0.6667, 0.2259], ["N", 0.8333, 1.0, 0.2259], ["N", 0.6667, 0.1667, 0.2259], ["N", 0.8333, 0.5, 0.2259], ["N", 0.0, 0.8333, 0.2259], ["N", 1.0, 0.3333, 0.2259], ["H", 0.3333, 1.0, 0.2467], ["H", 0.1667, 0.1667, 0.2467], ["H", 0.3333, 0.5, 0.2467], ["H", 0.5, 0.8333, 0.2467], ["H", 0.6667, 0.6667, 0.2467], ["H", 0.6667, 0.1667, 0.2467], ["H", 0.8333, 0.5, 0.2467], ["H", 0.0, 0.8333, 0.2467], ["H", 1.0, 0.3333, 0.2467], ["O", 0.695, 0.8209, 0.6116], ["Nb", 0.3362, 0.5121, 0.6382], ["O", 0.5489, 0.2415, 0.908], ["O", 0.0286, 0.8655, 0.9095], ["O", 0.8886, 0.5691, 0.7525], ["O", 0.1849, 0.5331, 0.7258], ["O", 0.3265, 0.3829, 0.9146], ["O", 0.9103, 0.7973, 0.6585], ["O", 0.9095, 0.8741, 0.7088], ["O", 0.4623, 0.9818, 0.6144], ["O", 0.3791, 0.1925, 0.8206], ["O", 0.5748, 0.9193, 0.9099], ["O", 0.6907, 0.0085, 0.8566], ["Ga", 0.8211, 0.388, 0.9445], ["O", 0.4087, 0.1392, 0.6557], ["Nb", 0.5203, 0.3521, 0.8406], ["O", 0.7574, 0.1288, 0.812], ["O", 0.7951, 0.9936, 0.6569], ["Nb", 0.5714, 0.5322, 0.6896], ["O", 0.4284, 0.9723, 0.8193], ["O", 0.2019, 0.3389, 0.9624], ["Nb", 0.3396, 0.522, 0.9426], ["O", 0.6576, 0.4648, 0.8677], ["O", 0.6661, 0.8532, 0.9625], ["Nb", 0.2468, 0.2165, 0.6903], ["Nb", 0.0652, 0.8854, 0.6898], ["Nb", 0.4966, 0.3079, 0.6351], ["O", 0.7454, 0.5259, 0.7042], ["O", 0.8657, 0.7104, 0.6117], ["O", 0.828, 0.8983, 0.8678], ["O", 0.2114, 0.0475, 0.7078], ["Ga", 0.6787, 0.7091, 0.9466], ["Ga", 0.0913, 0.6325, 0.8126], ["O", 0.8657, 0.6645, 0.8051], ["Ga", 0.0137, 0.4075, 0.8505], ["O", 0.1376, 0.8036, 0.9629], ["O", 0.2228, 0.5159, 0.6648], ["Nb", 0.2793, 0.9999, 0.8258], ["O", 0.5016, 0.6028, 0.6622], ["Ga", 0.0999, 0.4206, 0.6939], ["O", 0.3188, 0.3226, 0.6543], ["Nb", 0.8774, 0.0706, 0.84], ["O", 0.0232, 0.7329, 0.7117], ["Ga", 0.9697, 0.9896, 0.8961], ["O", 0.1107, 0.8042, 0.8204], ["O", 0.7643, 0.2212, 0.9228], ["O", 0.3002, 0.626, 0.9662], ["Nb", 0.7154, 0.3566, 0.8888], ["O", 0.3625, 0.347, 0.8592], ["Nb", 0.0429, 0.5169, 0.7479], ["O", 0.5438, 0.0392, 0.9599], ["Nb", 0.2899, 0.6727, 0.8769], ["O", 0.9877, 0.2883, 0.6627], ["O", 0.0378, 0.0084, 0.9629], ["Nb", 0.6442, 0.8375, 0.8866], ["O", 0.8438, 0.1399, 0.9664], ["O", 0.942, 0.4188, 0.7089], ["O", 0.9781, 0.4604, 0.9631], ["O", 0.136, 0.2743, 0.7044], ["Ga", 0.1665, 0.1761, 0.629], ["O", 0.1738, 0.5977, 0.8438], ["O", 0.8158, 0.4893, 0.9149], ["O", 0.6208, 0.3075, 0.6103], ["Nb", 0.8324, 0.6983, 0.729], ["Ga", 0.1868, 0.1725, 0.948], ["O", 0.618, 0.4407, 0.6599], ["Ga", 0.848, 0.3019, 0.7958], ["O", 0.3311, 0.9965, 0.9208], ["O", 0.6496, 0.3242, 0.9623], ["O", 0.9329, 0.5609, 0.6605], ["O", 0.2197, 0.0014, 0.8629], ["O", 0.4791, 0.7138, 0.8667], ["Nb", 0.2164, 0.2981, 0.8837], ["O", 0.1361, 0.1421, 0.9122], ["O", 0.0159, 0.5675, 0.61], ["Nb", 0.0063, 0.6936, 0.6338], ["O", 0.0389, 0.1308, 0.868], ["Nb", 0.7208, 0.049, 0.9382], ["O", 0.9959, 0.0229, 0.6114], ["O", 0.8976, 0.9576, 0.8134], ["O", 0.165, 0.844, 0.6594], ["O", 0.1628, 0.8538, 0.6102], ["Nb", 0.8169, 0.1794, 0.6502], ["Ga", 0.8199, 0.4316, 0.6858], ["O", 0.5963, 0.2294, 0.8493], ["O", 0.1769, 0.336, 0.6135], ["O", 0.3438, 0.6353, 0.6119], ["O", 0.7248, 0.2569, 0.6685], ["Ga", 0.4887, 0.1588, 0.9418], ["O", 0.6584, 0.686, 0.7121], ["Ga", 0.0115, 0.8364, 0.9477], ["O", 0.6744, 0.5896, 0.7569], ["O", 0.9381, 0.4572, 0.8194], ["O", 0.8231, 0.1885, 0.6123], ["O", 0.5111, 0.5519, 0.9607], ["O", 0.1428, 0.6379, 0.7773], ["Nb", 0.9835, 0.8629, 0.7966], ["O", 0.0026, 0.2563, 0.831], ["O", 0.3405, 0.6248, 0.9129], ["O", 0.8321, 0.7068, 0.9613], ["Nb", 0.8463, 0.889, 0.6344], ["O", 0.6532, 0.7073, 0.9101], ["O", 0.4683, 0.454, 0.6131], ["Nb", 0.2173, 0.8899, 0.8948], ["O", 0.1533, 0.6954, 0.8987], ["O", 0.3497, 0.8617, 0.8706], ["Ga", 0.6031, 0.0797, 0.8343], ["O", 0.9666, 0.3489, 0.7664], ["O", 0.1585, 0.4276, 0.8782], ["Ga", 0.3166, 0.98, 0.6324], ["O", 0.8301, 0.9937, 0.9165], ["O", 0.8596, 0.3373, 0.8721], ["O", 0.9337, 0.8344, 0.7609], ["O", 0.4233, 0.3714, 0.7052], ["O", 0.5882, 0.4701, 0.8112], ["O", 0.1678, 0.0123, 0.7953], ["O", 0.3055, 0.1526, 0.6109], ["Nb", 0.7372, 0.5152, 0.783], ["O", 0.1111, 0.0791, 0.6624], ["O", 0.7073, 0.334, 0.783], ["O", 0.3481, 0.1792, 0.9614]]}, "structure_after_r2scan": {"lattice_angstrom": [[9.567, 5.524, 0.0], [-9.567, 5.524, 0.0], [0.0, 0.0, 48.831]], "sites_fractional": [["Ga", 0.0019, 0.5061, 0.5743], ["Ga", 0.1678, 0.8355, 0.5731], ["Ga", 0.9988, 0.0006, 0.5725], ["Ga", 0.1673, 0.3359, 0.5754], ["Ga", 0.3353, 0.6655, 0.575], ["Ga", 0.3296, 0.1641, 0.573], ["Ga", 0.4962, 0.4932, 0.5754], ["Ga", 0.6653, 0.8299, 0.5741], ["Ga", 0.494, 0.9973, 0.5776], ["Ga", 0.6624, 0.3286, 0.5731], ["Ga", 0.8332, 0.6675, 0.5748], ["Ga", 0.831, 0.1684, 0.575], ["N", 0.1716, 0.6694, 0.5611], ["N", 0.3335, 0.0009, 0.5606], ["N", 0.1637, 0.1682, 0.5611], ["N", 0.3333, 0.4984, 0.5613], ["N", 0.5007, 0.8336, 0.5626], ["N", 0.4965, 0.3303, 0.5605], ["N", 0.6635, 0.6613, 0.5619], ["N", 0.8312, 0.0009, 0.5617], ["N", 0.6627, 0.1615, 0.5618], ["N", 0.8305, 0.499, 0.5619], ["N", 0.9985, 0.8339, 0.5606], ["N", 0.0001, 0.3364, 0.5626], ["Ga", 0.1681, 0.6672, 0.5214], ["Ga", 0.3343, 0.0003, 0.5213], ["Ga", 0.1667, 0.1675, 0.5212], ["Ga", 0.3335, 0.4998, 0.5217], ["Ga", 0.4998, 0.8339, 0.5222], ["Ga", 0.4995, 0.3334, 0.5211], ["Ga", 0.6659, 0.6653, 0.5218], ["Ga", 0.8327, 0.0003, 0.5215], ["Ga", 0.6653, 0.1649, 0.5219], ["Ga", 0.8329, 0.5001, 0.5216], ["Ga", 0.9999, 0.8332, 0.521], ["Ga", 0.0004, 0.3339, 0.522], ["N", 0.0, 0.5, 0.5083], ["N", 0.1667, 0.8333, 0.5083], ["N", 0.0, 0.0, 0.5083], ["N", 0.1667, 0.3333, 0.5083], ["N", 0.3333, 0.6667, 0.5083], ["N", 0.3333, 0.1667, 0.5083], ["N", 0.5, 0.5, 0.5083], ["N", 0.6667, 0.8333, 0.5083], ["N", 0.5, 0.0, 0.5083], ["N", 0.6667, 0.3333, 0.5083], ["N", 0.8333, 0.6667, 0.5083], ["N", 0.8333, 0.1667, 0.5083], ["Ga", 0.0, 0.5, 0.4682], ["Ga", 0.1667, 0.8333, 0.4682], ["Ga", 0.0, 0.0, 0.4682], ["Ga", 0.1667, 0.3333, 0.4682], ["Ga", 0.3333, 0.6667, 0.4682], ["Ga", 0.3333, 0.1667, 0.4682], ["Ga", 0.5, 0.5, 0.4682], ["Ga", 0.6667, 0.8333, 0.4682], ["Ga", 0.5, 0.0, 0.4682], ["Ga", 0.6667, 0.3333, 0.4682], ["Ga", 0.8333, 0.6667, 0.4682], ["Ga", 0.8333, 0.1667, 0.4682], ["N", 0.1667, 0.6667, 0.4551], ["N", 0.3333, 1.0, 0.4551], ["N", 0.1667, 0.1667, 0.4551], ["N", 0.3333, 0.5, 0.4551], ["N", 0.5, 0.8333, 0.4551], ["N", 0.5, 0.3333, 0.4551], ["N", 0.6667, 0.6667, 0.4551], ["N", 0.8333, 1.0, 0.4551], ["N", 0.6667, 0.1667, 0.4551], ["N", 0.8333, 0.5, 0.4551], ["N", 0.0, 0.8333, 0.4551], ["N", 1.0, 0.3333, 0.4551], ["Ga", 0.1667, 0.6667, 0.415], ["Ga", 0.3333, 1.0, 0.415], ["Ga", 0.1667, 0.1667, 0.415], ["Ga", 0.3333, 0.5, 0.415], ["Ga", 0.5, 0.8333, 0.415], ["Ga", 0.5, 0.3333, 0.415], ["Ga", 0.6667, 0.6667, 0.415], ["Ga", 0.8333, 1.0, 0.415], ["Ga", 0.6667, 0.1667, 0.415], ["Ga", 0.8333, 0.5, 0.415], ["Ga", 0.0, 0.8333, 0.415], ["Ga", 1.0, 0.3333, 0.415], ["N", 0.0, 0.5, 0.4019], ["N", 0.1667, 0.8333, 0.4019], ["N", 0.0, 0.0, 0.4019], ["N", 0.1667, 0.3333, 0.4019], ["N", 0.3333, 0.6667, 0.4019], ["N", 0.3333, 0.1667, 0.4019], ["N", 0.5, 0.5, 0.4019], ["N", 0.6667, 0.8333, 0.4019], ["N", 0.5, 0.0, 0.4019], ["N", 0.6667, 0.3333, 0.4019], ["N", 0.8333, 0.6667, 0.4019], ["N", 0.8333, 0.1667, 0.4019], ["Ga", 0.0, 0.5, 0.3618], ["Ga", 0.1667, 0.8333, 0.3618], ["Ga", 0.0, 0.0, 0.3618], ["Ga", 0.1667, 0.3333, 0.3618], ["Ga", 0.3333, 0.6667, 0.3618], ["Ga", 0.3333, 0.1667, 0.3618], ["Ga", 0.5, 0.5, 0.3618], ["Ga", 0.6667, 0.8333, 0.3618], ["Ga", 0.5, 0.0, 0.3618], ["Ga", 0.6667, 0.3333, 0.3618], ["Ga", 0.8333, 0.6667, 0.3618], ["Ga", 0.8333, 0.1667, 0.3618], ["N", 0.1667, 0.6667, 0.3487], ["N", 0.3333, 1.0, 0.3487], ["N", 0.1667, 0.1667, 0.3487], ["N", 0.3333, 0.5, 0.3487], ["N", 0.5, 0.8333, 0.3487], ["N", 0.5, 0.3333, 0.3487], ["N", 0.6667, 0.6667, 0.3487], ["N", 0.8333, 1.0, 0.3487], ["N", 0.6667, 0.1667, 0.3487], ["N", 0.8333, 0.5, 0.3487], ["N", 0.0, 0.8333, 0.3487], ["N", 1.0, 0.3333, 0.3487], ["H", 0.3333, 1.0, 0.3278], ["H", 0.1667, 0.1667, 0.3278], ["H", 0.3333, 0.5, 0.3278], ["H", 0.5, 0.8333, 0.3278], ["H", 0.6667, 0.6667, 0.3278], ["H", 0.6667, 0.1667, 0.3278], ["H", 0.8333, 0.5, 0.3278], ["H", 0.0, 0.8333, 0.3278], ["H", 1.0, 0.3333, 0.3278], ["Ga", 0.9997, 0.4996, 0.9985], ["Ga", 0.1661, 0.8303, 0.9993], ["Ga", 0.0027, 0.0012, 0.0008], ["Ga", 0.1688, 0.3354, 0.0008], ["Ga", 0.3302, 0.6659, 0.0017], ["Ga", 0.3371, 0.1672, 0.9998], ["Ga", 0.5015, 0.5041, 0.0002], ["Ga", 0.6682, 0.8394, 0.0002], ["Ga", 0.5063, 0.0041, 0.9977], ["Ga", 0.6662, 0.333, 0.9996], ["Ga", 0.8344, 0.6704, 0.0003], ["Ga", 0.8383, 0.1687, 0.0027], ["N", 0.164, 0.6644, 0.0136], ["N", 0.337, 0.9999, 0.0117], ["N", 0.1706, 0.1684, 0.013], ["N", 0.3358, 0.5003, 0.0139], ["N", 0.4991, 0.8357, 0.0124], ["N", 0.5008, 0.3368, 0.0125], ["N", 0.667, 0.6699, 0.0127], ["N", 0.8365, 0.9988, 0.0143], ["N", 0.669, 0.1685, 0.0135], ["N", 0.8322, 0.5023, 0.0123], ["N", 0.0007, 0.8341, 0.0136], ["N", 0.0049, 0.3359, 0.0138], ["Ga", 0.1655, 0.6661, 0.0531], ["Ga", 0.3341, 0.9995, 0.0523], ["Ga", 0.1673, 0.167, 0.0531], ["Ga", 0.3337, 0.4998, 0.0535], ["Ga", 0.4999, 0.8344, 0.0528], ["Ga", 0.5002, 0.3339, 0.0529], ["Ga", 0.6669, 0.6672, 0.053], ["Ga", 0.8339, 0.9994, 0.0537], ["Ga", 0.6662, 0.1666, 0.0531], ["Ga", 0.8334, 0.5003, 0.0526], ["Ga", 0.0002, 0.8333, 0.0532], ["Ga", 0.0012, 0.3344, 0.0534], ["N", 0.0, 0.5, 0.0663], ["N", 0.1667, 0.8333, 0.0663], ["N", 0.0, 0.0, 0.0663], ["N", 0.1667, 0.3333, 0.0663], ["N", 0.3333, 0.6667, 0.0663], ["N", 0.3333, 0.1667, 0.0663], ["N", 0.5, 0.5, 0.0663], ["N", 0.6667, 0.8333, 0.0663], ["N", 0.5, 0.0, 0.0663], ["N", 0.6667, 0.3333, 0.0663], ["N", 0.8333, 0.6667, 0.0663], ["N", 0.8333, 0.1667, 0.0663], ["Ga", 0.0, 0.5, 0.1064], ["Ga", 0.1667, 0.8333, 0.1064], ["Ga", 0.0, 0.0, 0.1064], ["Ga", 0.1667, 0.3333, 0.1064], ["Ga", 0.3333, 0.6667, 0.1064], ["Ga", 0.3333, 0.1667, 0.1064], ["Ga", 0.5, 0.5, 0.1064], ["Ga", 0.6667, 0.8333, 0.1064], ["Ga", 0.5, 0.0, 0.1064], ["Ga", 0.6667, 0.3333, 0.1064], ["Ga", 0.8333, 0.6667, 0.1064], ["Ga", 0.8333, 0.1667, 0.1064], ["N", 0.1667, 0.6667, 0.1195], ["N", 0.3333, 1.0, 0.1195], ["N", 0.1667, 0.1667, 0.1195], ["N", 0.3333, 0.5, 0.1195], ["N", 0.5, 0.8333, 0.1195], ["N", 0.5, 0.3333, 0.1195], ["N", 0.6667, 0.6667, 0.1195], ["N", 0.8333, 1.0, 0.1195], ["N", 0.6667, 0.1667, 0.1195], ["N", 0.8333, 0.5, 0.1195], ["N", 0.0, 0.8333, 0.1195], ["N", 1.0, 0.3333, 0.1195], ["Ga", 0.1667, 0.6667, 0.1596], ["Ga", 0.3333, 1.0, 0.1596], ["Ga", 0.1667, 0.1667, 0.1596], ["Ga", 0.3333, 0.5, 0.1596], ["Ga", 0.5, 0.8333, 0.1596], ["Ga", 0.5, 0.3333, 0.1596], ["Ga", 0.6667, 0.6667, 0.1596], ["Ga", 0.8333, 1.0, 0.1596], ["Ga", 0.6667, 0.1667, 0.1596], ["Ga", 0.8333, 0.5, 0.1596], ["Ga", 0.0, 0.8333, 0.1596], ["Ga", 1.0, 0.3333, 0.1596], ["N", 0.0, 0.5, 0.1727], ["N", 0.1667, 0.8333, 0.1727], ["N", 0.0, 0.0, 0.1727], ["N", 0.1667, 0.3333, 0.1727], ["N", 0.3333, 0.6667, 0.1727], ["N", 0.3333, 0.1667, 0.1727], ["N", 0.5, 0.5, 0.1727], ["N", 0.6667, 0.8333, 0.1727], ["N", 0.5, 0.0, 0.1727], ["N", 0.6667, 0.3333, 0.1727], ["N", 0.8333, 0.6667, 0.1727], ["N", 0.8333, 0.1667, 0.1727], ["Ga", 0.0, 0.5, 0.2127], ["Ga", 0.1667, 0.8333, 0.2127], ["Ga", 0.0, 0.0, 0.2127], ["Ga", 0.1667, 0.3333, 0.2127], ["Ga", 0.3333, 0.6667, 0.2127], ["Ga", 0.3333, 0.1667, 0.2127], ["Ga", 0.5, 0.5, 0.2127], ["Ga", 0.6667, 0.8333, 0.2127], ["Ga", 0.5, 0.0, 0.2127], ["Ga", 0.6667, 0.3333, 0.2127], ["Ga", 0.8333, 0.6667, 0.2127], ["Ga", 0.8333, 0.1667, 0.2127], ["N", 0.1667, 0.6667, 0.2259], ["N", 0.3333, 1.0, 0.2259], ["N", 0.1667, 0.1667, 0.2259], ["N", 0.3333, 0.5, 0.2259], ["N", 0.5, 0.8333, 0.2259], ["N", 0.5, 0.3333, 0.2259], ["N", 0.6667, 0.6667, 0.2259], ["N", 0.8333, 1.0, 0.2259], ["N", 0.6667, 0.1667, 0.2259], ["N", 0.8333, 0.5, 0.2259], ["N", 0.0, 0.8333, 0.2259], ["N", 1.0, 0.3333, 0.2259], ["H", 0.3333, 1.0, 0.2467], ["H", 0.1667, 0.1667, 0.2467], ["H", 0.3333, 0.5, 0.2467], ["H", 0.5, 0.8333, 0.2467], ["H", 0.6667, 0.6667, 0.2467], ["H", 0.6667, 0.1667, 0.2467], ["H", 0.8333, 0.5, 0.2467], ["H", 0.0, 0.8333, 0.2467], ["H", 1.0, 0.3333, 0.2467], ["O", 0.6957, 0.8178, 0.6112], ["Nb", 0.3435, 0.5096, 0.6379], ["O", 0.5463, 0.2277, 0.9073], ["O", 0.0185, 0.849, 0.91], ["O", 0.8926, 0.5511, 0.7502], ["O", 0.1932, 0.529, 0.7261], ["O", 0.3192, 0.3621, 0.9154], ["O", 0.9174, 0.7954, 0.6588], ["O", 0.9215, 0.8741, 0.7099], ["O", 0.4602, 0.9753, 0.614], ["O", 0.3693, 0.1582, 0.8242], ["O", 0.5698, 0.9156, 0.9093], ["O", 0.6919, 0.9954, 0.8562], ["Ga", 0.8171, 0.38, 0.9439], ["O", 0.4137, 0.1359, 0.6557], ["Nb", 0.5181, 0.3261, 0.8392], ["O", 0.7568, 0.1015, 0.8099], ["O", 0.7998, 0.9856, 0.6569], ["Nb", 0.5818, 0.5297, 0.6888], ["O", 0.4317, 0.9509, 0.8187], ["O", 0.1987, 0.332, 0.9624], ["Nb", 0.3367, 0.5113, 0.9416], ["O", 0.6529, 0.4442, 0.8662], ["O", 0.6644, 0.8477, 0.9623], ["Nb", 0.2597, 0.2138, 0.6906], ["Nb", 0.0722, 0.8849, 0.6895], ["Nb", 0.4996, 0.3035, 0.6348], ["O", 0.7514, 0.5185, 0.7033], ["O", 0.8644, 0.7056, 0.6122], ["O", 0.822, 0.8809, 0.8683], ["O", 0.2217, 0.0435, 0.7078], ["Ga", 0.6745, 0.702, 0.9462], ["Ga", 0.056, 0.6054, 0.813], ["O", 0.8831, 0.6341, 0.8023], ["Ga", 0.0069, 0.3824, 0.8495], ["O", 0.1348, 0.7991, 0.9631], ["O", 0.2294, 0.5104, 0.6647], ["Nb", 0.2783, 0.9625, 0.8302], ["O", 0.5096, 0.5998, 0.6616], ["Ga", 0.1092, 0.4151, 0.6939], ["O", 0.3231, 0.3182, 0.6541], ["Nb", 0.8773, 0.049, 0.8393], ["O", 0.024, 0.7237, 0.71], ["Ga", 0.9631, 0.9757, 0.8958], ["O", 0.0977, 0.7817, 0.826], ["O", 0.7624, 0.2126, 0.9227], ["O", 0.3036, 0.62, 0.9652], ["Nb", 0.714, 0.3416, 0.8881], ["O", 0.3645, 0.3304, 0.8594], ["Nb", 0.048, 0.5031, 0.7482], ["O", 0.5398, 0.0308, 0.9597], ["Nb", 0.2734, 0.6536, 0.8756], ["O", 0.9952, 0.279, 0.6627], ["O", 0.0388, 0.0064, 0.963], ["Nb", 0.6358, 0.8305, 0.8862], ["O", 0.8388, 0.1345, 0.9665], ["O", 0.9503, 0.41, 0.7087], ["O", 0.9737, 0.4581, 0.9628], ["O", 0.1487, 0.2717, 0.7045], ["Ga", 0.1692, 0.1732, 0.6297], ["O", 0.1523, 0.5752, 0.8438], ["O", 0.8104, 0.4779, 0.9139], ["O", 0.6219, 0.3024, 0.6099], ["Nb", 0.8428, 0.6912, 0.7282], ["Ga", 0.1885, 0.1696, 0.9469], ["O", 0.6251, 0.437, 0.6591], ["Ga", 0.8466, 0.2738, 0.7931], ["O", 0.3266, 0.9854, 0.9205], ["O", 0.6469, 0.3166, 0.9621], ["O", 0.9395, 0.5574, 0.6605], ["O", 0.2103, 0.9948, 0.8655], ["O", 0.4676, 0.7139, 0.8662], ["Nb", 0.2167, 0.2806, 0.8829], ["O", 0.1296, 0.1251, 0.9118], ["O", 0.0168, 0.5649, 0.6098], ["Nb", 0.009, 0.6901, 0.634], ["O", 0.0327, 0.1163, 0.8678], ["Nb", 0.7183, 0.0406, 0.9381], ["O", 0.9979, 0.019, 0.612], ["O", 0.9055, 0.9356, 0.8141], ["O", 0.1716, 0.8385, 0.6595], ["O", 0.1619, 0.8516, 0.6103], ["Nb", 0.8236, 0.1722, 0.6504], ["Ga", 0.8291, 0.4253, 0.6857], ["O", 0.6021, 0.2115, 0.8482], ["O", 0.1815, 0.3334, 0.6137], ["O", 0.3477, 0.6327, 0.612], ["O", 0.7325, 0.2522, 0.6682], ["Ga", 0.4849, 0.149, 0.9412], ["O", 0.6723, 0.6838, 0.7113], ["Ga", 0.0086, 0.8329, 0.9484], ["O", 0.6796, 0.5714, 0.7554], ["O", 0.9212, 0.42, 0.8187], ["O", 0.8273, 0.1809, 0.6126], ["O", 0.5098, 0.544, 0.9605], ["O", 0.1298, 0.6215, 0.7789], ["Nb", 0.9928, 0.8424, 0.7972], ["O", 0.0002, 0.2344, 0.8298], ["O", 0.3341, 0.6058, 0.9112], ["O", 0.8288, 0.7034, 0.9615], ["Nb", 0.8468, 0.8803, 0.6339], ["O", 0.6406, 0.6984, 0.91], ["O", 0.4722, 0.4513, 0.6129], ["Nb", 0.2054, 0.8776, 0.8955], ["O", 0.155, 0.6838, 0.9], ["O", 0.3154, 0.8425, 0.8655], ["Ga", 0.6063, 0.0624, 0.8324], ["O", 0.9738, 0.3312, 0.7652], ["O", 0.162, 0.4125, 0.8766], ["Ga", 0.3174, 0.9739, 0.6329], ["O", 0.8244, 0.9834, 0.9163], ["O", 0.8621, 0.3232, 0.873], ["O", 0.9397, 0.8153, 0.7613], ["O", 0.4354, 0.3694, 0.7048], ["O", 0.5918, 0.4378, 0.8089], ["O", 0.1791, 0.9769, 0.7961], ["O", 0.3082, 0.1507, 0.6111], ["Nb", 0.7398, 0.4889, 0.78], ["O", 0.1209, 0.0751, 0.663], ["O", 0.7102, 0.3083, 0.7782], ["O", 0.3467, 0.1719, 0.9611]]}, "definitions": "The barrier for holes is the channel's valence edge less the insulator's, and that for electrons is the insulator's conduction edge less the channel's. By our own rule, the glass's valence edge passes over one filled level for every 20 anions, which in oxides usually puts it 0.2 to 0.7 eV under the highest, and with nitrogen can put it further. Its conduction edge passes over up to as many empty levels that are spread over fewer than ten atoms.", "run_times": ["r²SCAN and HSE06 on the channel's crystal (4 atoms): 11 s on 16 vCPUs (Intel Xeon).", "melt, quench and vibrations of the glass with PET-MAD, 6 runs (105 atoms): 1,709 to 2,204 s each on 4 vCPUs (AMD EPYC, Intel Xeon).", "r²SCAN relaxation of the glass in the DFT code, 6 runs (105 atoms): 209 to 713 s each on 16 vCPUs (AMD EPYC).", "levels of the glass in the DFT code, once with HSE06 and twice with dielectric-dependent PBE0, 6 runs (105 atoms): 362 to 730 s each on 16 vCPUs (AMD EPYC, Intel Xeon).", "melt and quench of the insulator on the channel with PET-MAD, 10 runs (289 atoms): 791 to 2,173 s each on 16 vCPUs (AMD EPYC, Intel Xeon).", "r²SCAN relaxation of the stack in the DFT code, 10 runs (379 atoms): 375 to 1,860 s each on 16 vCPUs (AMD EPYC, Intel Xeon)."]}